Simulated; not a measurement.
{"formula": "ScPaTe4", "space_group": "C2/m", "property": "band gap", "method": {"name": "HSE06, without phonons or spin–orbit coupling, but for the values that name the coupling", "program": "dft", "known_error": "In our three tests on gaps that end in an empty f level, HSE06 without spin–orbit coupling lay 0 to 1.1 eV above the measured optical gap."}, "notes": ["HSE06's band edges were sought on its k-mesh, at points where the ground state's bands lie at or near their edges, and where its own levels pointed to a narrower gap. So a place that symmetry doesn't fix is usually taken from those bands, and is only rough.", "The change that spin–orbit coupling makes to the gap is from HSE06 made self-consistent with it.", "Coordinates of k are in the reciprocal axes of the conventional cell.", "The remaining notes are on the crystal's structure and ground state.", "Few compounds of Pa have been made, so a missing competing phase is likelier than usual."], "values": {"band_gap_eV": 1.43, "gap_type": "indirect", "valence_top_at": "zone-boundary point k = (0, 0, 0.5)", "conduction_bottom_at": "near k = (1, 0.4, 0)", "least_direct_gap_eV": 1.48, "least_direct_gap_at": "zone-boundary point k = (0, 0, 0.5)", "band_gap_with_spin_orbit_eV": 1.23, "least_direct_gap_with_spin_orbit_eV": 1.34}, "structure": {"cell": {"a": 15.273, "b": 4.25, "c": 7.178, "beta": 117.86}, "sites": [["Sc", "2a", 0, 0, 0], ["Pa", "2d", 0, 0.5, 0.5], ["Te", "4i", 0.13, 0, 0.458], ["Te", "4i", 0.375, 0, 0.037]], "relaxed_in": "r²SCAN+rVV10", "starting_structure": "a calculated one from the Alexandria database"}, "ground_state": {"method": "r²SCAN+rVV10", "program": "dft", "energy_above_hull_meV_per_atom": 27, "band_gap_eV": 0.8, "band_gap_with_spin_orbit_eV": 0.61, "magnetic_order": "none"}, "notes_on_the_results": {"notes": ["The coupling changes the ground state's gap by at most a third, and on average narrows its direct gaps by under a third of the least one, so the bands are taken not to be inverted by it."]}, "run_times": {"this_property": ["HSE06 single point with band energies, 2 runs (6 atoms): 73 s (80 k-points, bands at 5 k-points) and 96 s (45 k-points, bands at 7 k-points) on 16 vCPUs (AMD EPYC).", "HSE06+SOC single point with band energies (6 atoms, 45 k-points, bands at 3 k-points): 6.7 min on 16 vCPUs (Intel Xeon).", "Together these used 2.5 vCPU-hours."]}}